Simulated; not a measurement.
{"formula": "Ba2Ag4Zn3Sn", "space_group": "P-4m2", "property": "relaxed structure and formation energy", "method": {"name": "r²SCAN", "program": "dft", "known_error": "On alloys and other crystals with few anions or none in our tests, it missed measured formation enthalpies by 0.05 eV per atom and volumes by 1.5% on average. Its competing phases and elements may have used any of our builds. Put on one zero, their energies agreed within 0.13 meV per atom in nine of ten, but about one magnetic run in fifty ended in another state."}, "notes": ["A learned potential took the relaxation's first steps, and DFT finished it. No distortion of lower symmetry was looked for, except any that an order of spins or orbitals brings, so the crystal may be unstable against one.", "The values with spin–orbit coupling rest on a further run, with no atom moved. All the others leave it out.", "The hull is built from a list of measured and predicted phases of these elements, in the same method. Most of those were relaxed by a learned potential and then loosely by DFT, which in a few left the potential's cell as it was.", "In our tests the cohesive energies of 22 transition metals missed by 0.4 eV per atom on average, and a compound carries its elements' errors in proportion.", "The states at the Fermi level are averaged over about 0.1 eV.", "A label such as Ag1 counts that element's sites, in the structure's order.", "The formation energy is relative to bcc Ba, fcc Ag, hcp Zn and grey Sn.", "Our list of phases has no other structure of this formula, so none was compared.", "r²SCAN puts grey tin, the reference for Sn, about 0.1 eV per atom too far below white tin, the metal (against the real difference in Mehl et al., arXiv:2010.07168). So a metal's formation energy can be about 0.1 eV too high for each Sn atom, as our fit to measured intermetallics also finds, with a wide scatter. That changes its energy above the hull only where elemental Sn is a competing phase."], "structure": {"cell": {"a": 4.722, "c": 10.812}, "sites": [["Ba", "2g", 0, 0.5, 0.2442], ["Ag", "1a", 0, 0, 0], ["Ag", "1b", 0.5, 0.5, 0], ["Ag", "2g", 0, 0.5, 0.6378], ["Zn", "1c", 0.5, 0.5, 0.5], ["Zn", "2g", 0, 0.5, 0.8841], ["Sn", "1d", 0, 0, 0.5]], "relaxed_in": "r²SCAN", "before_relaxation": {"source": "a calculated one from the Alexandria database", "space_group": "P-4m2", "cell": {"a": 4.748, "c": 11.021}, "sites": [["Ba", "2g", 0, 0.5, 0.246], ["Ag", "1a", 0, 0, 0], ["Ag", "1b", 0.5, 0.5, 0], ["Ag", "2g", 0, 0.5, 0.6384], ["Zn", "1c", 0.5, 0.5, 0.5], ["Zn", "2g", 0, 0.5, 0.8815], ["Sn", "1d", 0, 0, 0.5]]}}, "values": {"formation_energy_eV_per_atom": -0.242, "energy_above_hull_meV_per_atom": 84, "cohesive_energy_eV_per_atom": 2.56, "band_gap_eV": 0.0, "states_at_fermi_level_per_eV_per_atom": 0.44, "unenhanced_sommerfeld_coefficient_mJ_per_K2_per_mol_of_atoms": 1.05, "density_g_per_cm3": 7.03, "volume_Å3_per_atom": 24.11, "magnetic_order": "none", "formation_energy_with_spin_orbit_eV_per_atom": -0.242, "band_gap_with_spin_orbit_eV": 0.0, "states_at_fermi_level_with_spin_orbit_per_eV_per_atom": 0.44, "dimensions_of_bonding": 3, "is_polar": false, "nearest_neighbours_Å": {"Ag–Zn": 2.66, "Ag–Sn": 2.79, "Ba–Ag": 3.54}, "neighbours": {"Ba": "8 Ag (4 at 3.54 and 4 at 3.57 Å), 6 Zn (4 at 3.62 and 2 at 3.64 Å) and 2 Sn at 3.64 Å", "Ag1 and Ag2": "4 Zn at 2.67 Å, 4 Ag at 3.34 Å and 4 Ba at 3.54 Å", "Ag3": "3 Zn (1 at 2.66 and 2 at 2.79 Å), 2 Sn at 2.79 Å and 4 Ba at 3.57 Å", "Zn1": "4 Ag at 2.79 Å, 4 Sn at 3.34 Å and 4 Ba at 3.64 Å [distorted cuboctahedron]", "Zn2": "5 Ag (1 at 2.66 and 4 at 2.67 Å) and 4 Ba at 3.62 Å", "Sn": "4 Ag at 2.79 Å, 4 Zn at 3.34 Å and 4 Ba at 3.64 Å"}, "lowest_mixture_of_other_formulas": [{"formula": "BaAg3Zn2", "space_group": "Cmcm", "share_of_atoms": 0.525, "formation_energy_eV_per_atom": -0.225, "structure_is_from": "OQMD"}, {"formula": "BaZnSn", "space_group": "P6_3/mmc", "share_of_atoms": 0.3, "formation_energy_eV_per_atom": -0.636, "structure_is_from": "the Materials Project"}, {"formula": "BaAg13", "space_group": "Fm-3c", "share_of_atoms": 0.136, "formation_energy_eV_per_atom": -0.075, "structure_is_by_analogy": true}, {"formula": "BaAg4Zn9", "space_group": "I4/mcm", "share_of_atoms": 0.039, "formation_energy_eV_per_atom": -0.174, "structure_is_from": "Alexandria"}], "energy_above_that_mixture_meV_per_atom": 84}, "notes_on_the_results": {"notes": ["No lower state came from starting with parallel spins."]}, "run_times": {"relaxation_and_ground_state": ["The learned potential PET-MAD, first guess at the structure, which DFT may not use (10 atoms): 9 s on 4 vCPUs (AMD EPYC).", "r²SCAN single point, 5 runs (10 atoms): from 13 s (128 k-points, light settings) to 25 s (384 k-points) on 4 vCPUs (AMD EPYC), summing to 98 s.", "r²SCAN relaxation (10 atoms, 192 k-points, 5 steps): 14 s on 16 vCPUs (AMD EPYC).", "r²SCAN single point with band energies (10 atoms, 196 k-points, bands at 93 k-points): 14 s on 16 vCPUs (AMD EPYC).", "r²SCAN single point with density of states (10 atoms, 72 k-points, 576-point k-mesh for the density of states): 25 s on 4 vCPUs (AMD EPYC).", "r²SCAN+SOC single point with density of states (10 atoms, 72 k-points, 576-point k-mesh for the density of states): 38 s on 16 vCPUs (AMD EPYC).", "Together these used 26 vCPU-minutes."]}}